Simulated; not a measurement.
{"formula": "Y2RuSn", "space_group": "P4/mmm", "property": "relaxed structure and formation energy", "method": {"name": "r²SCAN", "program": "dft", "known_error": "On alloys and other crystals with few anions or none in our tests, it missed measured formation enthalpies by 0.05 eV per atom and volumes by 1.5% on average. Its competing phases and elements may have used any of our builds. Put on one zero, their energies agreed within 0.13 meV per atom in nine of ten, but about one magnetic run in fifty ended in another state."}, "notes": ["A learned potential took the relaxation's first steps, and DFT finished it. No distortion of lower symmetry was looked for, except any that an order of spins or orbitals brings, so the crystal may be unstable against one.", "The values with spin–orbit coupling rest on a further run, with no atom moved. All the others leave it out.", "The hull is built from a list of measured and predicted phases of these elements, in the same method. Most of those were relaxed by a learned potential and then loosely by DFT, which in a few left the potential's cell as it was.", "In our tests the cohesive energies of 22 transition metals missed by 0.4 eV per atom on average, and a compound carries its elements' errors in proportion.", "The states at the Fermi level are averaged over about 0.1 eV.", "The formation energy is relative to hcp Y (ferromagnetic in r²SCAN, unlike the real metal; the moments lower that metal by about 40 meV per Y atom), hcp Ru and grey Sn.", "Our list of phases has no other structure of this formula, so none was compared.", "r²SCAN puts grey tin, the reference for Sn, about 0.1 eV per atom too far below white tin, the metal (against the real difference in Mehl et al., arXiv:2010.07168). So a metal's formation energy can be about 0.1 eV too high for each Sn atom, as our fit to measured intermetallics also finds, with a wide scatter. That changes its energy above the hull only where elemental Sn is a competing phase."], "values": {"formation_energy_eV_per_atom": -0.557, "energy_above_hull_meV_per_atom": 108, "cohesive_energy_eV_per_atom": 5.01, "band_gap_eV": 0.0, "states_at_fermi_level_per_eV_per_atom": 0.38, "unenhanced_sommerfeld_coefficient_mJ_per_K2_per_mol_of_atoms": 0.89, "density_g_per_cm3": 7.06, "volume_Å3_per_atom": 23.37, "magnetic_order": "none", "formation_energy_with_spin_orbit_eV_per_atom": -0.557, "band_gap_with_spin_orbit_eV": 0.0, "states_at_fermi_level_with_spin_orbit_per_eV_per_atom": 0.37, "dimensions_of_bonding": 3, "is_polar": false, "nearest_neighbours_Å": {"Y–Ru": 2.93, "Y–Sn": 3.38}, "neighbours": {"Y": "4 Ru at 2.93 Å, 5 Y (1 at 3.33 and 4 at 3.41 Å) and 4 Sn at 3.38 Å", "Ru": "8 Y at 2.93 Å and 4 Ru at 3.41 Å", "Sn": "8 Y at 3.38 Å and 4 Sn at 3.41 Å [cuboctahedron]"}, "lowest_mixture_of_other_formulas": [{"formula": "YRu2", "space_group": "P6_3/mmc", "share_of_atoms": 0.375, "formation_energy_eV_per_atom": -0.314, "structure_is_from": "the Materials Project"}, {"formula": "Y5Sn3", "space_group": "P6_3/mcm", "share_of_atoms": 0.333, "formation_energy_eV_per_atom": -0.866, "structure_is_from": "the Materials Project"}, {"formula": "Y4Sn3", "space_group": "I-43d", "share_of_atoms": 0.292, "formation_energy_eV_per_atom": -0.887, "structure_is_by_analogy": true}], "energy_above_that_mixture_meV_per_atom": 108}, "structure": {"cell": {"a": 3.405, "c": 8.062}, "sites": [["Y", "2g", 0, 0, 0.2066], ["Ru", "1c", 0.5, 0.5, 0], ["Sn", "1d", 0.5, 0.5, 0.5]], "relaxed_in": "r²SCAN", "before_relaxation": {"source": "a calculated one from the Alexandria database", "space_group": "P4/mmm", "cell": {"a": 3.408, "c": 8.141}, "sites": [["Y", "2g", 0, 0, 0.207], ["Ru", "1c", 0.5, 0.5, 0], ["Sn", "1d", 0.5, 0.5, 0.5]]}}, "notes_on_the_results": {"notes": ["No lower state came from starting with parallel or opposed spins."]}, "run_times": {"relaxation_and_ground_state": ["The learned potential PET-MAD, first guess at the structure, which DFT may not use (4 atoms): 11 s on 4 vCPUs (AMD EPYC).", "r²SCAN single point, 11 runs: from 5 s (4 atoms, 300 k-points, light settings) to 17 s (8 atoms, 192 k-points, spin-polarised, light settings) on 4 vCPUs (AMD EPYC), summing to 1.8 min.", "r²SCAN relaxation (4 atoms, 384 k-points, 7 steps): 14 s on 4 vCPUs (AMD EPYC).", "r²SCAN relaxation (4 atoms, 2,250 k-points, 7 steps): 14 s on 16 vCPUs (AMD EPYC).", "r²SCAN single point with band energies (4 atoms, 486 k-points, bands at 234 k-points): 9 s on 4 vCPUs (AMD EPYC).", "r²SCAN single point with density of states (4 atoms, 1,600 k-points): 15 s on 4 vCPUs (AMD EPYC).", "r²SCAN+SOC single point with density of states (4 atoms, 1,600 k-points): 22 s on 16 vCPUs (AMD EPYC).", "Together these used 20 vCPU-minutes."]}}